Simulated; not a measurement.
{"formula": "NaCuTiS3", "space_group": "Pnma", "property": "point defect", "of": {"defect": "Mg on Cu's site"}, "method": {"name": "HSE06 supercell at one k-point, with the atoms held where r²SCAN left them after a search in PBEsol, and corrected for its size", "program": "VASP 6.6.1, with our DFT code for the band gap and the permittivities, our DFT code for the step to the valence-band top, and pydefect 0.10.1 for the correction", "known_error": "Twenty donors' levels were 0.13 eV from measured ones on average, but the eight deeper than 0.1 eV were 0.3 off and the worst 1.2. Any check of this hybrid's levels against measurement, here or in the notes, used r²SCAN's step from the supercell's highest filled level to the valence-band top. None was repeated with the hybrid's own step, which is used here. That step is calculated in our DFT code, and is taken to be the same in VASP."}, "notes": ["Only the nearest neighbours are listed, so longer bonds may be left out.", "The remaining notes are on the crystal's structure and ground state.", "r²SCAN puts Cu's and Ag's filled d levels too high, so such a compound's gap is typically 0.6 to 1.1 eV too narrow, and can close."], "caution": "Some of these results are doubtful; see the notes after them.", "structure": {"cell": {"a": 12.886, "b": 3.572, "c": 9.587}, "sites": [["Na", "4c", 0.234, 0.25, 0.0421], ["Cu", "4c", 0.4885, 0.25, 0.5947], ["Ti", "4c", 0.0116, 0.25, 0.3258], ["S", "4c", 0.0948, 0.25, 0.5653], ["S", "4c", 0.3665, 0.25, 0.761], ["S", "4c", 0.401, 0.25, 0.3728]], "relaxed_in": "r²SCAN", "starting_structure": "a calculated one from the Materials Project"}, "values": {"host_band_gap_eV": 0.96, "stable_charges": [1, 0], "further_charges_may_be_stable": true, "transition_levels": [{"charges": "+1/0", "above_valence_band_eV": 0.57, "below_conduction_band_eV": 0.39}]}, "ground_state": {"method": "r²SCAN", "program": "our DFT code", "energy_above_hull_meV_per_atom": 0, "magnetic_order": "none"}, "notes_on_the_results": {"notes": ["Charges from +1 to −1 were calculated, in a supercell of 72 atoms whose images lie 9.6 Å apart. There, at one mean-value k-point, away from Γ, VASP relaxed ten defect structures with PBEsol, and then, with r²SCAN, the best at each charge that the defect held. A relaxation stops, often at its first step in the second functional, once it is predicted to gain under 4 meV more in the first or 8 meV in the second, and that gain is counted. One that runs out of steps may have up to 50 meV left. The size correction (after Kumagai and Oba) uses a static permittivity of 10 to 74 by axis, from our DFT code's perturbation theory with r²SCAN. That functional gives this crystal a direct gap of only 0.29 eV, so the permittivity is a rough one, from a coarse k-mesh that avoids the points of high symmetry.", "VASP then ran HSE06 on two of the defect's structures and on the perfect cell, with the atoms held. Those are the states that were stable in r²SCAN or might become so, and the hybrid hasn't tested any other charge. The valence-band top is the perfect cell's highest level, moved by HSE06's own step from its k-point to the true top, and the gap of 1.0 eV is HSE06's by our DFT code. The step from the perfect cell's highest filled level to the valence-band top is 0.25 eV, by two HSE06 runs in our DFT code on r²SCAN's structures: the perfect supercell at its one k-point, and the crystal's own cell on a k-mesh. Having only one k-point shifts that level, usually downwards through the exact exchange, and counting the step from it cancels that error.", "As the Fermi level rises through the gap, the defect's charge goes from +1 to 0. (+1/0) lies 0.57 eV above the valence-band top and 0.39 eV below the conduction-band bottom. No negative state was found to be stable in the gap.", "Counting from the valence-band top, the study from r²SCAN's energies, in the same gap, has (+1/0) at 0.83 eV.", "At a charge of +1, it has 4 S at 2.31 to 2.40 Å and 2 Cu at 2.62 Å, where Cu had 4 S at 2.24 to 2.41 Å and 2 Cu at 2.56 Å. At a charge of 0, with one unpaired electron and 47% of the atoms' spin on one Ti, it has 4 S at 2.31 to 2.41 Å and 2 Cu at 2.63 Å, where Cu had 4 S at 2.24 to 2.41 Å and 2 Cu at 2.56 Å.", "Not every starting structure settled in the search for a distortion that traps an electron at a charge of +1, so a lower state at a charge of 0 may have been missed. At a charge of −1 the extra electrons spread widely from each of the search's usual starting structures that settled in PBEsol, whose conduction band lies too low. So four distorted starting structures were relaxed again at a k-point where that band lies 0.28 eV higher. None gave a settled structure with those electrons localised in the gap. A DX centre isn't ruled out."]}, "run_times": {"this_property": ["Our DFT code, r²SCAN single point (24 atoms, 20 k-points): 12 s on 4 vCPUs (AMD EPYC).", "Our DFT code, HSE06 single point with band energies, 2 runs (24 atoms, 48 k-points): 2.6 min (bands at 1 k-point) and 3.3 min (bands at 5 k-points) on 32 vCPUs (AMD EPYC).", "Our DFT code, HSE06 single point (24 atoms, 48 k-points): 2.5 min on 32 vCPUs (AMD EPYC).", "Our DFT code, r²SCAN single point with band energies (24 atoms, 48 k-points, bands at 4 k-points): 13 s on 4 vCPUs (AMD EPYC).", "Our DFT code, r²SCAN DFPT permittivity and Born charges with their ground state (24 atoms, 24 k-points): 6.5 min on 16 vCPUs (AMD EPYC).", "Our DFT code, r²SCAN DFPT Γ-point phonons with their ground state (24 atoms, 24 k-points): 51 min on 16 vCPUs (AMD EPYC).", "pydefect, finite-size charge corrections, 10 runs: 2 to 4 s each on 4 vCPUs, summing to 28 s.", "Our DFT code, HSE06 single point of the perfect supercell for the step to the valence-band top (72 atoms, 1 k-point): 56 s on 16 vCPUs (Intel Xeon).", "Our DFT code, HSE06 single point with band edges for the step to the valence-band top (24 atoms, 42 k-points): 1.8 min on 16 vCPUs (Intel Xeon).", "Its runs, timed or not, include those on the perfect crystal, and the semilocal search for the defect's structures."]}}